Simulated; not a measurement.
{"formula": "V4CN", "space_group": "P2_1/c", "property": "optical response and colour of a metal", "method": {"name": "r²SCAN", "program": "dft", "known_error": "In our tests on 21 metals, its reflectance near 633 nm missed the measured one by 4 percentage points in the median, but by 19 to 28 in copper, TiN and AuAl₂, and in an earlier test by 38 in VN."}, "notes": ["The spectrum is that of independent particles, without local fields or spin–orbit coupling. The free electrons' damping isn't calculated, but taken as 0.1 eV. The transitions between bands are smeared by 0.1 eV, and their lifetimes, which would smooth peaks and dips, are left out.", "A reflectance is a flat surface's at normal incidence, and the colour is that of its mirror reflection in daylight. They and ε are means over polarisations. The film is free-standing and has that mean ε, and the sunlight is AM1.5G. The sphere is far smaller than the wavelength, and a value for a range is a mean over photon energy.", "The lowest plasmon is taken as the first energy at which ε₁ rises through zero with an ε₂ under 2, or under 5 if that zero is sharp. The strongest peak of energy loss can lie far higher. Over 8 eV ε₁ often grazes zero, so the plasmon can be many eV wide, and another zero could have counted. Its energy hasn't been tested against measurement."], "caution": "The crystal's structure or ground state is in some doubt; see the notes after the results.", "structure": {"cell": {"a": 5.655, "b": 4.463, "c": 5.746, "beta": 119.48}, "sites": [["V", "4e", 0.1769, 0.2412, 0.3484], ["V", "4e", 0.3299, 0.7402, 0.1547], ["C", "2a", 0, 0, 0], ["N", "2b", 0.5, 0, 0]], "relaxed_in": "r²SCAN", "starting_structure": "a guess, made by putting other elements into another crystal's structure, and relaxing or resizing it with learned potentials"}, "values": {"unscreened_plasma_energy_of_free_electrons_eV": 3.94, "least_unscreened_plasma_energy_over_polarisations_eV": 3.75, "polarisation_of_plasmon_and_onset": "in the direction in which the crystal conducts best", "lowest_plasmon_eV": 12.92, "interband_onset_eV": null, "reflectance_percent": {"450 nm": 55, "550 nm": 54, "633 nm": 55, "650 nm": 55}, "permittivity_at_633_nm": {"ε1": 4.8, "ε2": 26}, "interband_ε2": {"0.5 eV": 39, "0.75 eV": 43, "1 eV": 42, "1.25 eV": 32, "1.5 eV": 27, "2 eV": 26, "3 eV": 21, "5 eV": 8.4}, "colour_CIELAB": {"L*": 79, "a*": 1, "b*": -1, "C*": 1}, "sunlight_absorbed_by_an_opaque_piece_percent": 42, "daylight_through_a_10_nm_film_percent": 18, "width_of_hyperbolic_range_eV": 0.0, "absorption_of_a_small_sphere_in_water_um2_per_um3": {"400 to 700 nm": 11, "700 to 1350 nm": 4.4}, "mean_interband_ε2_from_800_to_2500_nm": 37}, "ground_state": {"method": "r²SCAN", "program": "dft", "energy_above_hull_meV_per_atom": 0, "magnetic_order": "none"}, "notes_on_the_results": {"notes": ["The DFT code found the electrons' ground state again for the spectrum, with its own PAW datasets, at the structure that an earlier build had relaxed. The spectrum's ε₁ includes, at each photon energy, the part from the empty bands above those that are summed, and from the atoms' cores where their datasets allow that.", "The free electrons' plasma energy is 3.94 eV (4.2 along b, 3.8 at 6° from a and 3.8 nearly perpendicular to the ab plane). The plasmon is given for light polarised in the direction in which the crystal conducts best. That polarisation's ε₁ first rises through zero at 1.30 eV, but with an ε₂ of 28 that is too damped to count as a plasmon. The lowest zero that is sharp, or has little loss, is the plasmon at 12.92 eV.", "Up to 8 eV, the mean ε₂ of the transitions between bands has a local peak of 10 at 6.2 eV. For light polarised in the direction in which the crystal conducts best, the ε₂ of the transitions between bands is already over 1 at 0.3 eV, the lowest energy that is looked at, so no onset is given. A clear window, in which it stays under 1 just above the plasmon, is looked for only where the plasmon lies under 5 eV.", "At 633 nm, depending on the polarisation, the reflectance runs from 54 to 56%, a contrast of 3 points by the unrounded values.", "The absorption of a small sphere of it in water has no strong, clear peak between 0.5 and 5 eV, but rises to 56 μm² per μm³ by 5 eV. The sphere's plasmon needs ε₁ near −3.5 and a small ε₂.", "From 4.74 eV to 6.20 eV, ε₁ is negative for one polarisation and positive for another, and that is the widest of several such stretches. But to count as hyperbolic it has to be larger in size than ε₂ in both, and no such range is 0.05 eV wide. Within that stretch it comes nearest at 5.26 eV, where ε is −2.0 + 8.0i along b and 1.8 + 7.6i at 4° from a.", "ε₁ only grazes zero at the plasmon of 12.92 eV, so a small change in ε₁ would remove that crossing. At energies just above the plasmon it stays under 0.01, and it turns negative again at 12.97 eV. Its widest positive stretch after that is from 22.90 eV to the spectrum's end, at 24.00 eV.", "The remaining notes are on the crystal's structure and ground state.", "Learned potentials relaxed some other structures of this formula and put them higher, and DFT didn't calculate them, so one may still be lower."]}, "run_times": {"this_property": ["r²SCAN single point with independent-particle optics (12 atoms, 504 k-points, 86 empty bands, k·p interpolation between 252 of the k-points): 2.0 min on 16 vCPUs (Intel Xeon)."]}}